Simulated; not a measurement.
{"series": "on hydroxylated monoclinic HfO₂(-111), with 2.3 terminal OH and 2.3 bridging OH per nm²: MgCp₂ loses one Cp after another, the first as it arrives from the gas", "what_changes": "the number of ligands already lost", "about": "These values are gathered from the members' own records, and the series may have further members that aren't given here. A pair of members is compared in the methods that have both. The methods disagree on it if two put it in opposite orders, each by more than any stated margin, and it's otherwise too close to tell if one is within that margin. Signs are counted likewise. A percentage is null where the mean size is within the margin. Agreement between methods doesn't show that they're right.", "quantities": [{"quantity": "the reaction energy, in eV", "methods_and_checks": ["Plane-wave PAW DFT on slabs in VASP 6.6.1, with no zero-point terms. A learned potential proposed the structures, r²SCAN+rVV10 converged them, and any other method is a single point on those. This sort of step missed our check against measurements. Against 4 measured apparent activation energies, of silanes with silica's OH and of water with Al–CH₃, with zero-point terms added, r²SCAN+rVV10 was off by 0.27 eV on average (31% of their mean size), and too low in 2. On the same structures the error was 0.26 eV (30%) in HSE06-D3(BJ), 0.28 eV (33%) in rev-vdW-DF2, 0.48 eV (56%) in RPBE. Of 5 differences over 0.3 eV between those cases, r²SCAN+rVV10 had the right sign in 3, and was off by 0.45 eV (55%) on average. One reference was measured in supercritical CO₂, and one is our slope through two measured rates. No barrier of a metal precursor, or on a nitride, was checked. As a rough test of energies, one molecule's ligand exchanges in r²SCAN+rVV10 released this share of a whole cycle's measured heat, which includes the film's condensation: 72% for Al₂O₃. These checks, and any counts of repeated searches, are from calculations in our DFT code, another code. On our DFT code's structures for 81 cases, VASP's barriers and energies differed from that code's by a mean 0.016 eV in r²SCAN+rVV10 (1.4% of their mean size), by 0.009 eV or less in HSE06-D3(BJ) and RPBE (under 1%), and by 0.031 eV in rev-vdW-DF2 (3%). In the 38 quickest of 64 cases that were repeated whole, r²SCAN+rVV10's values differed by a median 0.013 eV (1%). But three of those searches ended with another path or site, and had values up to fourfold, or 1.5 eV, apart. RPBE has no dispersion term, so can put a state that dispersion binds, as it does a large adsorbed molecule, far too high. The methods' agreement is therefore also counted without it."], "members": [{"member": "0", "note": "Its own record lists a doubt. Its path starts with a bond already parted, so its barrier may be only a later part's.", "r²SCAN+rVV10": -1.27, "HSE06-D3(BJ)": -1.43, "rev-vdW-DF2": -1.21, "RPBE": -0.52}, {"member": "1", "r²SCAN+rVV10": 2.54, "HSE06-D3(BJ)": 2.7, "rev-vdW-DF2": 2.18, "RPBE": 1.39}], "agreement": {"margin": 0.03, "all methods but RPBE": {"on_each_member's_sign": {"agree": 2, "disagree": 0}, "on_each_pair's_order": {"agree": 1, "disagree": 0}}, "all methods": {"on_each_member's_sign": {"agree": 2, "disagree": 0}, "on_each_pair's_order": {"agree": 1, "disagree": 0}}, "HSE06-D3(BJ) against r²SCAN+rVV10": {"on_each_member's_sign": {"agree": 2, "disagree": 0}, "on_each_pair's_order": {"agree": 1, "disagree": 0}, "mean_difference": 0.0, "mean_absolute_difference_as_percent_of_the_mean_size": 8.4, "mean_absolute_difference_in_changes_between_members_as_percent_of_their_mean_size": 8.4}, "rev-vdW-DF2 against r²SCAN+rVV10": {"on_each_member's_sign": {"agree": 2, "disagree": 0}, "on_each_pair's_order": {"agree": 1, "disagree": 0}, "mean_difference": -0.15, "mean_absolute_difference_as_percent_of_the_mean_size": 11.0, "mean_absolute_difference_in_changes_between_members_as_percent_of_their_mean_size": 11.0}, "RPBE against r²SCAN+rVV10": {"on_each_member's_sign": {"agree": 2, "disagree": 0}, "on_each_pair's_order": {"agree": 1, "disagree": 0}, "mean_difference": -0.2, "mean_absolute_difference_as_percent_of_the_mean_size": 49.9, "mean_absolute_difference_in_changes_between_members_as_percent_of_their_mean_size": 49.9}}}]}